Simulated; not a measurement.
{"formula": "Nb4SnC2Bi", "space_group": "P-6m2", "property": "electric field gradients and quadrupole couplings", "method": {"name": "r²SCAN", "program": "dft", "known_error": "In our tests on 74 crystals, 83 quadrupole couplings of various elements lay typically 10% from the measured ones, and within 25% four times in five, though small ones can be far off."}, "notes": ["The gradients are for atoms at rest. Vzz is the tensor's principal value of largest size. A coupling is the size of eQVzz/h, for the isotope's tabulated quadrupole moment Q (Stone, IAEA, INDC(NDS)-0833, 2021, and for Bi arXiv:2503.19488). A site's number counts its element's sites in the structure's order. The gradients are calculated with harder PAW data than usual, which can change the gradients at elements other than Bi by about a tenth.", "Spin–orbit coupling is left out, which can move the gradients at and beside Sn and Bi. In our tests it moved some heavy elements' by next to nothing, and Bi's in Bi₂Se₃ by over half.", "At Nb1, Nb2, Sn and C, a coarser mesh of k-points may change the gradient by up to a quarter, or by 0.04 × 10²¹ V/m² where it is small."], "structure": {"cell": {"a": 3.335, "c": 13.585}, "sites": [["Nb", "2g", 0, 0, 0.3285], ["Nb", "2h", "1/3", "2/3", 0.1672], ["Sn", "1a", 0, 0, 0], ["C", "2i", "2/3", "1/3", 0.2492], ["Bi", "1d", "1/3", "2/3", 0.5]], "relaxed_in": "r²SCAN", "starting_structure": "a calculated one from the Open Quantum Materials Database"}, "values": {"sites": {"Nb1": {"Vzz_1e21_V_per_m2": 2.48, "asymmetry": 0.0, "isotope": "93Nb", "quadrupole_coupling_size_MHz": 19.2, "highest_NQR_line_MHz": 3.2}, "Nb2": {"Vzz_1e21_V_per_m2": 0.89, "asymmetry": 0.0, "isotope": "93Nb", "quadrupole_coupling_size_MHz": 6.91, "highest_NQR_line_MHz": 1.15}, "Sn": {"Vzz_1e21_V_per_m2": -28.9, "asymmetry": 0.0}, "C": {"Vzz_1e21_V_per_m2": 0.14, "asymmetry": 0.0}, "Bi": {"Vzz_1e21_V_per_m2": -42.7, "asymmetry": 0.0, "Vzz_axis": "along c", "isotope": "209Bi", "quadrupole_coupling_size_MHz": 435, "highest_NQR_line_MHz": 72.5}}}, "ground_state": {"method": "r²SCAN", "program": "dft", "energy_above_hull_meV_per_atom": 83, "magnetic_order": "none"}, "notes_on_the_results": {"notes": ["By Löwdin's projections, Bi's p orbital along the axis of Vzz holds 1.27 electrons, and the two across it 1.06 each on average. These counts move charge from anions to cations, so they compare only between sites with like neighbours, and to about 0.03 electron. In our tests such counts followed large changes of a gradient, but not always those of about 10%."]}, "run_times": {"this_property": ["r²SCAN single point with electric field gradients (8 atoms, 3,456 k-points, 800 eV cutoff): 61 s on 16 vCPUs (Intel Xeon).", "r²SCAN single point with electric field gradients (8 atoms, 1,805 k-points, 800 eV cutoff): 87 s on 4 vCPUs (Intel Xeon).", "r²SCAN single point (8 atoms, 900 k-points): 34 s on 4 vCPUs (Intel Xeon).", "Together these used 24 vCPU-minutes."]}}